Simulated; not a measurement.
{"formula": "HgBeSe2", "space_group": "Pna2_1", "property": "band gap's change with temperature", "method": {"name": "the non-adiabatic theory of Allen, Heine and Cardona, with r²SCAN's electrons and harmonic phonons from displaced atoms in a supercell, and a learned potential's thermal expansion", "program": "VASP 6.6.1, with our DFT code for the Born charges, the electronic permittivity and the expansion's effect on the gap; UPET 0.3.1 for the learned potentials; phonopy 4.13.0 to test the phonons; and our own scripts for the force constants, the longest polar waves, Fröhlich's estimate and the expansion", "known_error": "In our tests on tetrahedral group IV, III–V and II–VI semiconductors, 12 slopes near 300 K were typically 12% off measurement, mostly too gentle, and 15 zero-point shifts 40% off (most against the values in Miglio et al., arXiv:2011.12765), mostly too large in size, but other crystals may err far more: in LiH the method missed nearly all of the gap's measured fall from 0 to 300 K."}, "notes": ["Each shift, and each change of the cell, is from the static crystal, whose atoms are at rest. A band edge's shift is positive upward in energy. The edges' wave vectors are the ground state's, and a real or warm crystal may order its valleys otherwise. Excitons, spin–orbit coupling and the phonons' anharmonicity are left out.", "The thermal expansion is by the quasi-harmonic approximation to first order, in the learned potential PET-OMAD, on a structure that the potential relaxed and DFT didn't. Its strains are put on the cell that is given, and DFT gives their effect on the gap.", "Such potentials' expansions are typically 10 to 20% off measurement, and sometimes far more, and they often err on which axis expands more.", "The phonons were calculated in one supercell, of 64 atoms and with one wave vector for its electrons, and interpolated to a mesh of 12×10×12, with a correction for longer polar waves.", "A broadening of the levels by 20 meV leaves the polar phonons' part of the slope unsure by about 20%, and usually too steep.", "The interpolation has the atoms' dipoles but not their quadrupoles, which overstates the piezoelectric coupling to sound, and can steepen the gap's fall by a few hundredths of a meV/K.", "With Hg, spin–orbit coupling can change an edge and its shift.", "The real gap of some compounds of Hg widens with warming. If this is such a crystal, even the slope's sign may be wrong. After our tests, and with our DFT code, this method gave PbTe +0.03 meV/K in all and −0.08 at a fixed lattice, against a measured +0.3 to +0.5 (quoted in arXiv:1809.02643).", "Fröhlich's binding, αħω, is what the field of the polar phonons alone would give a carrier at its band edge, and is only for comparison. Its mass is the square of the mean of √m over directions and over the edge's bands, a polar phonon's energy from the edge.", "The gap at 300 K is the ground state's gap without spin–orbit coupling plus the shift, so it has that gap's error.", "The remaining notes are on the crystal's structure and ground state.", "The gap in r²SCAN is typically 20 to 30% too narrow, by our tests.", "With spin–orbit coupling a gap in r²SCAN is usually too narrow, so it needn't be nearer the real one than the gap without."], "values": {"slope_at_300_K_meV_per_K": -0.29, "zero_point_shift_meV": -91, "shift_at_300_K_meV": -146, "change_from_0_to_300_K_meV": -55, "band_gap_at_300_K_in_r²SCAN_eV": 1.3, "by_vibrations_at_a_fixed_lattice": {"slope_at_300_K_meV_per_K": -0.23, "zero_point_shift_meV": -73, "shift_at_300_K_meV": -118}, "by_thermal_expansion": {"slope_at_300_K_meV_per_K": -0.06, "zero_point_shift_meV": -18, "shift_at_300_K_meV": -28}, "valence_edge_at_a_fixed_lattice": {"at": "Γ", "slope_at_300_K_meV_per_K": 0.15, "zero_point_shift_meV": 45, "shift_at_300_K_meV": 73}, "conduction_edge_at_a_fixed_lattice": {"at": "Γ", "slope_at_300_K_meV_per_K": -0.09, "zero_point_shift_meV": -27, "shift_at_300_K_meV": -44}, "frohlich_coupling": {"hole": 1.3, "electron": 0.63}, "frohlich_binding_meV": {"hole": 26, "electron": 13}, "frohlich_mass_m_e": {"hole": 0.65, "electron": 0.15}, "mean_electronic_permittivity": 7.7, "mean_static_permittivity": 13.9, "mean_polar_phonon_meV": 20, "mean_phonon_meV": 25, "rms_displacement_along_one_axis_pm": {"Be": {"0 K": 7.0, "300 K": 10.8}, "Se": {"0 K": 4.2, "300 K": 9.9}, "Hg": {"0 K": 4.3, "300 K": 14.4}}, "volume_change_in_a_learned_potential_percent": {"0 K": 0.69, "300 K": 1.19}, "axes_change_at_300_K_in_a_learned_potential_percent": {"a": 0.55, "b": 0.39, "c": 0.23}}, "structure": {"cell": {"a": 6.795, "b": 8.028, "c": 6.568}, "sites": [["Hg", "4a", 0.0884, 0.1249, 0], ["Be", "4a", 0.0717, 0.6255, 0.0068], ["Se", "4a", 0.0532, 0.5962, 0.6654], ["Se", "4a", 0.1098, 0.1527, 0.598]], "relaxed_in": "r²SCAN", "starting_structure": "a calculated one from the Alexandria database"}, "ground_state": {"method": "r²SCAN", "program": "our DFT code", "energy_above_hull_meV_per_atom": 30, "band_gap_eV": 1.44, "band_gap_with_spin_orbit_eV": 1.34, "magnetic_order": "none"}, "notes_on_the_results": {"notes": ["A second learned potential, PET-MAD, gives its own expansion, likewise of a structure that it relaxed, which moves the gap by −19 meV at 0 K and −30 meV at 300 K, with a slope of −0.068 meV/K.", "Halving that mesh moves the shifts at 0 and 300 K by 18 and 7 meV, and the slope by 0.05 meV/K.", "In VASP's runs for the vibrations, the gap between the wave vectors of the ground state's edges is 1.45 eV before any shift."]}, "run_times": {"this_property": ["Our DFT code, r²SCAN single point, 8 runs (16 atoms): from 19 s (72 k-points) to 40 s (120 k-points) on 4 vCPUs (Intel Xeon), summing to 4.4 min.", "Our DFT code, r²SCAN DFPT permittivity and Born charges with their ground state (16 atoms, 72 k-points, 1,440-point k-mesh for the field's response in a reduced basis): 6.2 min on 16 vCPUs (Intel Xeon).", "The learned potential PET-OMAD, relaxation, and quasi-harmonic phonons in supercells (16-atom unit cell): 2.4 min on 4 vCPUs (AMD EPYC).", "Our DFT code, r²SCAN single point with band energies, 7 runs (16 atoms, 36 k-points, bands at 46 k-points): 15 to 75 s each on 16 vCPUs (Intel Xeon), summing to 3.8 min.", "The learned potential PET-MAD, relaxation, and quasi-harmonic phonons in supercells (16-atom unit cell): 3.0 min on 4 vCPUs (AMD EPYC)."]}}